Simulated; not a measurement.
{"formula": "Nb5Mn3", "space_group": "P4/mmm", "property": "surface energy and work function", "of": {"face": "(1 0 0)", "terminations": ["Nb3Mn, with Nb2Mn2 at 1.54 Å beneath it as cut", "Nb2Mn2, with Nb3Mn at 1.54 Å beneath it as cut"]}, "method": {"name": "r²SCAN on a slab", "program": "dft", "known_error": "In our r²SCAN tests, work functions were 0.2 eV too low on average and up to 0.7 (37 faces of 16 crystals), and five elements' mean surface energies within 21% of measurement; compounds' are untested."}, "notes": ["The slab has no spin, so any moment that Mn would take up at the face is left out.", "The surface stress is rough: in our test on one face of a metal, it went from 0.8 to 1.9 N/m with the mesh and the thickness.", "The cut breaks 30.4 Nb–Mn (2.65 to 2.66 Å), 22.8 Nb–Nb (2.87 to 3.09 Å) and 7.6 Mn–Mn (3.09 Å) bonds per nm², for the two new faces together.", "The slab's two sides differ, so its energy and stress are their means, and any pair of numbers is in the order of the terminations.", "The slab is bare and stoichiometric. A learned potential (PET-OMat) chose its cut and starting positions, from which r²SCAN relaxed it, with its middle held. A reconstruction may have been missed, and no other thickness was tried."], "values": {"mean_surface_energy_J_per_m2": 2.98, "work_function_eV": [4.07, 3.83], "mean_tensile_surface_stress_averaged_over_directions_N_per_m": 3.0, "outer_atoms_move_out_from_slab_middle_A": [{"Nb": -0.04, "Mn": -0.31}, {"Nb": -0.02, "Mn": -0.28}]}, "structure": {"cell": {"a": 3.088, "c": 12.794}, "sites": [["Nb", "1a", 0, 0, 0], ["Nb", "2g", 0, 0, 0.2367], ["Nb", "2h", 0.5, 0.5, 0.3819], ["Mn", "1b", 0, 0, 0.5], ["Mn", "2h", 0.5, 0.5, 0.1194]], "relaxed_in": "r²SCAN", "starting_structure": "a calculated one from the Alexandria database", "slab": {"atoms": 32, "thickness_A": 12.4, "surface_cell": {"a": 3.09, "b": 12.79, "gamma": 90.0}}}, "ground_state": {"method": "r²SCAN", "program": "dft", "energy_above_hull_meV_per_atom": 77, "magnetic_order": "none"}, "notes_on_the_results": {"notes": ["Another cut of this face gives 3.02 J/m²."]}, "run_times": {"this_property": ["The learned potential PET-OMat, first guess at the structure, which DFT may not use (8 atoms): 13 s on 4 vCPUs (AMD EPYC).", "The learned potential PET-OMat, screening and relaxations of candidate slabs, 3 runs (at most 112 atoms): from 26 s (1 face) to 2.8 min (15 faces) on 16 vCPUs, summing to 3.7 min.", "r²SCAN relaxation in a fixed cell, 3 runs (cell with vacuum): from 32 s (40 atoms, 27 k-points, 5 steps) to 1.8 min (32 atoms, 36 k-points, 5 steps) on 16 vCPUs (Intel Xeon), summing to 3.9 min.", "r²SCAN relaxation in a fixed cell (8 atoms, 144 k-points, cell with vacuum, 4 steps): 28 s on 4 vCPUs (Intel Xeon).", "r²SCAN single point, 3 runs (cell with vacuum): from 48 s (40 atoms, 65 k-points) to 92 s (32 atoms, 90 k-points) on 16 vCPUs (Intel Xeon), summing to 3.4 min.", "r²SCAN single point, 4 runs (8 atoms): from 37 s (324 k-points, cell with vacuum) to 97 s (1,950 k-points) on 4 vCPUs (Intel Xeon), summing to 3.9 min.", "Together these used 3.2 vCPU-hours.", "These runs were for 4 cuts of its faces together."]}}